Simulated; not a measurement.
{"formula": "C14H20N6O8S2Zn", "space_group": "P-1", "property": "band gap", "method": {"name": "HSE06, without phonons or spin–orbit coupling, but for the values that name the coupling", "program": "dft", "known_error": ""}, "notes": ["Coordinates of k are in the reciprocal axes of the conventional cell."], "structure": {"cell": {"a": 6.86, "b": 7.83, "c": 9.516, "alpha": 92.02, "beta": 90.33, "gamma": 104.99}, "sites": [["Zn", "1a", 0, 0, 0], ["C", "2i", 0.0849, 0.3423, 0.8532], ["C", "2i", 0.109, 0.1116, 0.7035], ["C", "2i", 0.1429, 0.4644, 0.7503], ["C", "2i", 0.169, 0.2236, 0.594], ["C", "2i", 0.1872, 0.4046, 0.6175], ["C", "2i", 0.251, 0.5274, 0.5071], ["C", "2i", 0.3363, 0.6159, 0.2983], ["O", "2i", 0.1926, 0.1826, 0.1417], ["O", "2i", 0.2376, 0.8798, 0.9459], ["O", "2i", 0.2776, 0.4656, 0.3761], ["O", "2i", 0.5032, 0.9239, 0.7328], ["N", "2i", 0.0679, 0.1693, 0.8315], ["N", "2i", 0.2889, 0.6992, 0.5138], ["N", "2i", 0.3422, 0.7564, 0.3815], ["H", "2i", 0.0515, 0.3837, 0.9579], ["H", "2i", 0.0923, 0.9704, 0.6903], ["H", "2i", 0.1526, 0.6029, 0.7739], ["H", "2i", 0.2028, 0.1718, 0.4925], ["H", "2i", 0.251, 0.3079, 0.1241], ["H", "2i", 0.2953, 0.8153, 0.0142], ["H", "2i", 0.3029, 0.1431, 0.186], ["H", "2i", 0.34, 0.9157, 0.8729], ["H", "2i", 0.4235, 0.8449, 0.6589], ["H", "2i", 0.4398, 0.9617, 0.3128], ["S", "2i", 0.3919, 0.6001, 0.1278]], "relaxed_in": "r²SCAN+rVV10", "starting_structure": "a measured one from the Crystallography Open Database"}, "values": {"band_gap_eV": 2.84, "gap_type": "indirect", "valence_top_at": "zone-boundary point k = (0, 0.5, −0.5)", "conduction_bottom_at": "zone-boundary point k = (0, 0, 0.5)", "least_direct_gap_eV": 2.87, "least_direct_gap_at": "zone-boundary point k = (0, 0, 0.5)", "band_gap_with_spin_orbit_eV": 2.84}, "ground_state": {"method": "r²SCAN+rVV10", "program": "dft", "energy_above_hull_meV_per_atom": 219, "band_gap_eV": 2.15, "magnetic_order": "none"}, "notes_on_the_results": {"notes": ["Spin–orbit coupling doesn't change the gap in r²SCAN on this structure, and so is taken not to change HSE06's.", "The remaining notes are on the crystal's structure and ground state.", "Its volume ends 6% smaller than in the measured structure from which it began. The calculation leaves out thermal and zero-point expansion."]}, "run_times": {"this_property": ["HSE06 single point with band energies (51 atoms, 24 k-points, bands at 4 k-points): 25 s on 32 vCPUs (AMD EPYC).", "r²SCAN single point, 2 runs (51 atoms): 11 s (24 k-points) and 16 s (80 k-points) on 16 vCPUs (AMD EPYC).", "r²SCAN single point with band energies, 2 runs (51 atoms, 24 k-points): 12 s (bands at 45 k-points) and 38 s (bands at 106 k-points) on 16 vCPUs (AMD EPYC).", "r²SCAN+SOC single point with band energies (51 atoms, 24 k-points, with a search for the band edges over many further k-points): 17 s on 16 vCPUs (AMD EPYC).", "Together these used 38 vCPU-minutes.", "Of these, the runs added for a study of the band edges with spin–orbit coupling (methods run: r²SCAN, r²SCAN+SOC) used 25 vCPU-minutes.", "A calculation may also rest on runs that weren't added for it."]}}